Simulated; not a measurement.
{"material": "amorphous Al₅₉Si₄₁ oxide", "family": "silicate glasses and oxynitrides", "design": {"base": "Al", "second": "Si", "second_percent": 41, "third": null, "third_percent": 0, "fourth": null, "fourth_percent": 0, "nitrogen": 0}, "nominal_atomic_percent": {"Al": 21.81, "O": 63.03, "Si": 15.16}, "method": "One cell of this glass, which learned potentials quenched from the melt and DFT then relaxed. One cell's values scatter about the glass's. Springs kept the hot anions from pairing. So fast a quench leaves more disorder than a real glass has, and the composition may really crystallise or unmix. VASP then calculated the cells in r²SCAN+rVV10 at one k-point, without spin. A cell counts as relaxed if no force is over 0.15 eV/Å. A learned potential proposes how the ions follow a strain or a field, and directions in which it slides are pinned. That can leave one cell's modulus a fifth too high. The moduli are Voigt's averages, an upper bound. Neighbours are counted within 1.32 times the cation's usual distance to its three nearest anions, and their means are over the cations. The mean bond length averages each kind of bond's median. The formation energy is from the elements' crystals and molecules, whose runs had their own cutoff and k-meshes, with no correction. The electrons' responses are plain r²SCAN's. The spectrum is of independent electrons on a finer mesh, with the empty bands raised by HSE06's shift. Tauc's line is fitted where α is 30,000 to 200,000 per cm, and no gap is given where it ends well below the cells' lowest transitions. The index is at 633 nm, from ε∞ in a finite field, with that spectrum's dispersion.", "check_against_measurements": {"summary": "Against measurements on dense films and bulk glasses of oxides and oxynitrides, this method's mean error, and its root-mean-square error in a change, were: density 1% low and 5% (45 cases); Young's modulus 18% low and 21% (29 cases); index 1% high and 3% (34 cases); dielectric constant κ 3% low and 37% (76 cases); Tauc gap 13% low and 23% (31 cases, and 1 with no value). Over amorphous materials of all sorts, they were 1% high and 2% for 50 bond lengths, and 1% high and 13% for 53 coordination numbers. No formation energy or thermal conductivity was compared.", "properties": {"density": {"bar": "met", "least_change_taken_as_resolved": "12%"}, "Young's modulus": {"bar": "missed, with an error in a change of 21% (23% among films), against a bar of 11% and 64% for predicting no change", "least_change_taken_as_resolved": "26%"}, "refractive index": {"bar": "missed, with an error in a change of 4.1% among films, against a bar of 3.5% and 19% for predicting no change", "least_change_taken_as_resolved": "7%"}, "dielectric constant κ": {"bar": "missed, with an error in a change of 37% (45% among films), against a bar of 15% and 90% for predicting no change", "least_change_taken_as_resolved": "45%"}, "Tauc gap": {"bar": "missed, with an error in a change of 23%, against a bar of 9% and 39% for predicting no change", "least_change_taken_as_resolved": "26%"}, "mean bond length": {"bar": "missed, with an error in a change of 2.7% among films, against a bar of 2% and 22% for predicting no change", "least_change_taken_as_resolved": "4%"}, "mean coordination number": {"bar": "missed, with an error in a change of 13% (15% among films), against a bar of 10% and 69% for predicting no change", "least_change_taken_as_resolved": "17%"}}}, "atoms_in_the_cell": {"Al": 22, "O": 63, "Si": 15}, "density_g_per_cm3": 2.634, "youngs_modulus_gpa": 91.891, "mean_coordination": 4.27, "mean_bond_length_angstrom": 1.73, "formation_energy_ev_per_atom": -3.066, "static_dielectric_constant": 6.146, "refractive_index": 1.563, "tauc_gap_ev": 6.045, "bulk_modulus_gpa": 58.175, "shear_modulus_gpa": 37.151, "electronic_dielectric_constant": 2.411, "hse06_gap_between_levels_at_gamma_ev": 4.965, "failures": [], "structure_from_the_learned_potential": {"cubic_cell_side_angstrom": 10.881, "positions_angstrom": {"Al": [[6.912, 2.563, 3.135], [1.234, 3.869, 9.52], [4.163, 5.536, 0.75], [5.883, 2.586, 5.638], [3.668, 9.1, 8.017], [0.953, 5.184, 1.344], [5.482, 10.819, 9.645], [8.843, 10.058, 6.981], [0.654, 0.319, 3.012], [10.728, 0.702, 9.448], [0.69, 1.951, 5.686], [0.759, 10.077, 7.456], [2.453, 7.087, 10.358], [9.907, 7.409, 0.056], [10.493, 3.319, 3.279], [4.713, 0.935, 1.27], [1.477, 9.528, 10.477], [5.485, 8.481, 0.311], [9.248, 4.279, 10.59], [3.103, 9.576, 2.575], [10.012, 3.471, 7.856], [2.523, 10.374, 5.482]], "O": [[4.323, 7.14, 0.024], [8.492, 0.467, 1.074], [4.179, 10.838, 5.387], [10.619, 7.371, 4.721], [8.723, 6.213, 3.294], [10.647, 10.506, 10.854], [1.962, 10.267, 3.794], [8.924, 4.607, 8.735], [2.904, 3.128, 8.618], [2.429, 5.801, 0.775], [3.597, 2.193, 1.939], [10.783, 2.486, 9.17], [2.99, 5.05, 6.807], [9.982, 2.574, 6.32], [6.951, 0.863, 9.847], [6.12, 1.284, 4.33], [7.485, 9.09, 7.341], [1.093, 1.258, 1.611], [0.111, 4.639, 10.709], [9.55, 7.112, 9.267], [1.056, 6.904, 6.928], [7.115, 6.64, 8.27], [5.949, 6.555, 4.012], [9.333, 6.377, 6.793], [4.45, 1.563, 10.387], [10.644, 4.717, 4.337], [4.466, 10.814, 2.787], [1.333, 10.694, 9.034], [6.191, 7.974, 1.826], [10.226, 10.197, 2.618], [4.946, 7.981, 7.554], [0.255, 1.814, 4.0], [9.892, 0.064, 8.075], [0.15, 6.396, 2.264], [8.288, 2.879, 10.803], [1.249, 3.702, 2.294], [9.028, 8.659, 0.834], [10.332, 8.927, 6.786], [6.295, 8.84, 9.648], [6.407, 1.813, 1.559], [4.504, 5.1, 2.373], [2.122, 2.761, 6.056], [1.063, 0.343, 6.132], [0.618, 4.428, 7.818], [9.508, 3.983, 1.964], [8.539, 2.486, 3.967], [0.766, 7.82, 10.777], [8.725, 0.301, 5.636], [6.089, 9.329, 4.176], [5.888, 3.74, 4.243], [2.318, 9.277, 6.835], [4.68, 2.952, 6.74], [7.019, 4.523, 2.338], [5.095, 10.244, 0.427], [2.109, 5.728, 9.176], [4.47, 10.592, 8.315], [2.376, 9.745, 1.063], [4.555, 4.258, 10.487], [3.93, 8.19, 3.208], [7.434, 2.55, 6.38], [2.223, 3.011, 10.836], [2.691, 8.56, 9.413], [8.692, 5.834, 0.542]], "Si": [[2.088, 2.479, 1.563], [5.749, 5.115, 3.324], [7.546, 1.51, 0.285], [10.52, 7.38, 6.319], [9.556, 10.127, 1.17], [8.613, 1.88, 5.528], [1.729, 5.651, 7.609], [3.21, 3.441, 6.98], [5.544, 8.018, 3.299], [10.32, 6.174, 3.701], [8.665, 6.246, 8.285], [3.76, 2.958, 10.07], [6.425, 8.157, 8.146], [5.26, 10.732, 4.22], [8.464, 5.235, 2.054]]}}, "structure_relaxed_by_dft": {"cubic_cell_side_angstrom": 10.844, "positions_angstrom": {"Al": [[6.895, 2.572, 3.114], [1.233, 3.865, 9.488], [4.165, 5.515, 0.742], [5.88, 2.581, 5.634], [3.65, 9.067, 7.983], [0.951, 5.17, 1.341], [5.453, 10.768, 9.613], [8.813, 10.027, 6.953], [0.645, 0.311, 3.003], [10.684, 0.701, 9.435], [0.711, 1.955, 5.653], [0.75, 10.049, 7.435], [2.448, 7.06, 10.324], [9.87, 7.375, 0.046], [10.414, 3.304, 3.273], [4.694, 0.931, 1.274], [1.469, 9.491, 10.443], [5.474, 8.447, 0.315], [9.222, 4.255, 10.561], [3.099, 9.545, 2.573], [9.978, 3.448, 7.832], [2.516, 10.34, 5.47]], "O": [[4.319, 7.113, 0.017], [8.44, 0.45, 1.088], [4.175, 10.794, 5.375], [10.585, 7.376, 4.689], [8.672, 6.22, 3.268], [10.599, 10.455, 10.827], [1.96, 10.238, 3.784], [8.894, 4.586, 8.701], [2.888, 3.119, 8.59], [2.431, 5.774, 0.772], [3.581, 2.184, 1.953], [10.749, 2.48, 9.156], [2.998, 5.04, 6.779], [9.972, 2.563, 6.295], [6.918, 0.852, 9.801], [6.122, 1.287, 4.317], [7.46, 9.05, 7.302], [1.08, 1.246, 1.593], [0.112, 4.64, 10.672], [9.53, 7.092, 9.215], [1.045, 6.881, 6.898], [7.077, 6.605, 8.259], [5.935, 6.534, 4.034], [9.283, 6.359, 6.748], [4.417, 1.535, 10.358], [10.579, 4.713, 4.318], [4.463, 10.777, 2.785], [1.325, 10.661, 9.013], [6.182, 7.924, 1.825], [10.178, 10.147, 2.629], [4.918, 7.946, 7.503], [0.25, 1.807, 3.979], [9.847, 0.075, 8.056], [0.129, 6.385, 2.234], [8.271, 2.852, 10.754], [1.225, 3.691, 2.294], [8.975, 8.609, 0.831], [10.291, 8.906, 6.768], [6.258, 8.815, 9.604], [6.377, 1.815, 1.547], [4.485, 5.093, 2.374], [2.15, 2.754, 6.007], [1.063, 0.35, 6.116], [0.618, 4.405, 7.778], [9.462, 3.975, 1.934], [8.537, 2.499, 3.94], [0.762, 7.789, 10.737], [8.702, 0.297, 5.602], [6.109, 9.302, 4.164], [5.867, 3.728, 4.247], [2.3, 9.239, 6.813], [4.694, 2.931, 6.755], [6.986, 4.501, 2.338], [5.087, 10.201, 0.438], [2.102, 5.704, 9.144], [4.447, 10.559, 8.277], [2.369, 9.712, 1.064], [4.563, 4.231, 10.456], [3.93, 8.171, 3.224], [7.439, 2.562, 6.364], [2.22, 3.012, 10.808], [2.688, 8.53, 9.382], [8.646, 5.819, 0.516]], "Si": [[2.073, 2.474, 1.567], [5.722, 5.1, 3.336], [7.512, 1.496, 0.281], [10.477, 7.364, 6.288], [9.506, 10.073, 1.18], [8.607, 1.878, 5.503], [1.728, 5.632, 7.573], [3.221, 3.43, 6.956], [5.546, 7.988, 3.305], [10.27, 6.173, 3.679], [8.633, 6.218, 8.249], [3.75, 2.941, 10.034], [6.395, 8.122, 8.105], [5.266, 10.698, 4.214], [8.42, 5.233, 2.033]]}}, "run_times": ["melt and quench on the learned potential PET-MAD-S 1.6 (with VASP's single points, to correct its pressure), 4 runs (100 atoms): 6,080 to 8,054 s each on 4 vCPUs (AMD EPYC).", "r²SCAN+rVV10 relaxation in VASP, 6 runs (100 to 103 atoms): 155 to 364 s each on 16 vCPUs (AMD EPYC).", "r²SCAN response to a field in VASP, 4 runs (100 to 103 atoms): 439 to 1,642 s each on 16 vCPUs (AMD EPYC, Intel Xeon).", "r²SCAN+rVV10 force constants in VASP, 4 runs (100 to 103 atoms): 349 to 525 s each on 16 vCPUs (AMD EPYC, Intel Xeon).", "r²SCAN+rVV10 elastic constants in VASP, 6 runs (100 to 103 atoms): 542 to 925 s each on 16 vCPUs (AMD EPYC).", "HSE06 levels in VASP, 4 runs (100 to 103 atoms): 79 to 111 s each on 16 vCPUs (AMD EPYC, Intel Xeon).", "r²SCAN optical spectrum in VASP, 4 runs (100 to 103 atoms): 299 to 485 s each on 16 vCPUs (AMD EPYC).", "melt and quench on the learned potential PET-MAD-S 1.6, 2 runs (100 to 103 atoms): 3,908 to 9,399 s each on 4 vCPUs (AMD EPYC, Intel Xeon)."]}